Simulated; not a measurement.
{"formula": "Bi2MgMnO6", "space_group": "R3", "property": "lattice thermal conductivity", "of": {"temperature_K": 300}, "method": {"name": "the phonons' Boltzmann equation with three-phonon, four-phonon and isotope scattering but none by spins, and wave-like tunnelling between branches, on forces from r²SCAN+U", "program": "The DFT code, phono3py 4.13 and FourPhonon 1.3, with our own scripts for the force constants", "known_error": "In our test of r²SCAN near 300 K on 44 crystals that are bonded in three dimensions, it lay typically 13% above single crystals' measured values and 50% above polycrystals', and one in ten was off by a factor of 2. None of those was a metal or a magnet, or held hydrogen."}, "notes": ["The crystal is taken as perfectly ordered, and any mixing of its elements on one kind of site, as in a solid solution, would usually lower the conductivity, and greatly if their masses differ widely.", "The conductivity is a mean over directions, for the perfect lattice as it is at 0 K, whether or not that survives to this temperature.", "The force constants were fitted to the forces in 70 randomly displaced supercells, with Born charges found by perturbation theory with PBEsol+U, on the crystal as relaxed in that, with a U of 3.9 eV on Mn.", "The strongest bonds set the cubic forces' share, which says little of a loosely held atom.", "The carriers' medians are weighted by the heat that each mode carries, and that of the free path needn't be the product of the other two. These medians follow whichever modes still carry the heat, so more scattering can raise them.", "Branches are counted from the lowest at each wavevector.", "The phonons' mesh has 1,215 wavevectors, and a listed mode's share of the heat is that of all its equivalent wavevectors together. The modes nearest Γ also stand for the longer waves that the mesh misses, so their shares, and those of the lowest frequencies, depend on the mesh.", "Tunnelling between branches is in the conductivity, and is left out of the shares of the heat and of the medians.", "An element's sites are numbered in the order in which the structure lists them.", "The heat capacity and the diffusivity too are the vibrations' alone.", "Wavevectors q are in the reciprocal axes of the conventional cell.", "The vibrations are calculated without spin–orbit coupling, which can shift them with such heavy atoms.", "The remaining notes are on the crystal's structure and ground state.", "In our tests on oxides, the gap in r²SCAN with a U missed measured ones by 0.5 eV on average, and was about as often too wide as too narrow.", "r²SCAN+U can choose the wrong magnetic order, or give one to a crystal that really has none."], "values": {"conductivity_W_per_m_K": 3.8, "conductivity_by_axis_W_per_m_K": {"a": 3.7, "b": 3.7, "c": 3.9}, "isotopically_pure_conductivity_W_per_m_K": 3.8, "conductivity_in_100_nm_grains_W_per_m_K": 2.4, "conductivity_by_axis_within_one_100_nm_grain_W_per_m_K": {"a": 2.5, "b": 2.5, "c": 2.2}, "frequency_below_which_heat_is_carried_in_100_nm_grains_cm-1": {"50%": 56, "90%": 232}, "percent_of_heat_by_the_lowest_three_branches_in_100_nm_grains": 73, "lattice_thermal_diffusivity_mm2_per_s": 1.4, "isochoric_heat_capacity_MJ_per_m3_K": 2.75, "heat_carriers": {"median_free_path_nm": 60, "median_speed_km_per_s": 2.6, "median_lifetime_ps": 21, "percent_of_heat_capacity_that_carries_half_the_heat": 0.28}, "frequency_below_which_heat_is_carried_cm-1": {"50%": 45, "90%": 160}, "percent_of_heat_by_frequency_cm-1": {"0 to 25": 19, "25 to 50": 45, "50 to 75": 19, "75 to 100": 5, "100 to 125": 2, "125 to 150": 0, "150 to 175": 1, "175 to 200": 2, "200 to 225": 2, "225 to 250": 1, "over 250": 5}, "percent_of_heat_by_branch": {"1": 21, "2": 26, "3": 37, "4": 1, "5": 2, "6": 2, "7 to 30": 10}, "modes_that_carry_the_most_heat": [{"branch": 3, "at": "q = (1/9, 0, 0)", "equivalent_wavevectors": 6, "frequency_cm-1": 41, "speed_km_per_s": 4.9, "lifetime_ps": 34, "percent_of_heat": 8.7}, {"branch": 3, "at": "q = (0, 0, 1/5)", "equivalent_wavevectors": 2, "frequency_cm-1": 25, "speed_km_per_s": 4.9, "lifetime_ps": 160, "percent_of_heat": 8.2}, {"branch": 3, "at": "q = (0, 1/9, 1/5)", "equivalent_wavevectors": 6, "frequency_cm-1": 47, "speed_km_per_s": 4.7, "lifetime_ps": 25, "percent_of_heat": 4.7}, {"branch": 1, "at": "q = (1/9, 0, 0)", "equivalent_wavevectors": 6, "frequency_cm-1": 21, "speed_km_per_s": 2.6, "lifetime_ps": 57, "percent_of_heat": 4.2}, {"branch": 3, "at": "q = (1/9, 0, 1/5)", "equivalent_wavevectors": 6, "frequency_cm-1": 47, "speed_km_per_s": 4.6, "lifetime_ps": 22, "percent_of_heat": 4.0}, {"branch": 2, "at": "q = (0, 1/9, 1/5)", "equivalent_wavevectors": 6, "frequency_cm-1": 27, "speed_km_per_s": 2.8, "lifetime_ps": 45, "percent_of_heat": 2.9}, {"branch": 2, "at": "q = (1/9, 0, 0)", "equivalent_wavevectors": 6, "frequency_cm-1": 23, "speed_km_per_s": 2.9, "lifetime_ps": 31, "percent_of_heat": 2.7}, {"branch": 1, "at": "q = (0, 1/9, 1/5)", "equivalent_wavevectors": 6, "frequency_cm-1": 26, "speed_km_per_s": 2.5, "lifetime_ps": 47, "percent_of_heat": 2.6}], "heat_capacity_weighted_anharmonic_linewidth_percent_of_frequency": 3.7, "cubic_forces_at_classical_thermal_displacements_percent_of_harmonic": 14, "four_phonon_percent_of_heat_carrying_phonons_scattering": 12, "tunnelling_percent_of_conductivity": 12}, "structure": {"cell": {"a": 5.511, "c": 13.634}, "sites": [["Bi", "3a", 0, 0, 0], ["Bi", "3a", 0, 0, 0.4987], ["Mg", "3a", 0, 0, 0.225], ["Mn", "3a", 0, 0, 0.7172], ["O", "9b", 0.1075, 0.773, 0.789], ["O", "9b", 0.1162, 0.3635, 0.2947]], "relaxed_in": "r²SCAN+U (U = 1.7 eV on Mn)", "starting_structure": "a calculated one, made by putting other elements into a structure from the Materials Project or the Crystallography Open Database and relaxing it with the learned potential PET-OMat"}, "ground_state": {"method": "r²SCAN+U", "program": "dft", "energy_above_hull_meV_per_atom": 11, "magnetic_order": "antiferromagnetic"}, "notes_on_the_results": {"notes": ["The forces are those of the antiferromagnetic state that was calculated, at 0 K. Its spins then have less symmetry than the crystal, so the fit averages the force constants over their domains, and misses the harmonic forces by 0.8%. Heat that the spins carry is left out, and so is their scattering of phonons. That scattering would lower the lattice's part, above all where the spins are disordered. In our test at 300 K, MnF₂, MnO and MnTe, and NiO and Fe₂O₃ with a U, came out at 0.7 to 1.4 times their measured conductivities, but Cr₂O₃ at 3.4 times.", "The conductivity would be 13% higher without four-phonon scattering, and unchanged in the relaxation-time approximation.", "Our own correction for the longest sound waves, which phono3py's mesh samples poorly, gives 14% of the conductivity.", "The grains' walls are taken to scatter every phonon. The conductivity in grains includes 0.47 W/(m K) of tunnelling, which was calculated again with the walls' scattering added to the modes' widths. The values by axis within one grain include tunnelling.", "Tunnelling isn't calculated again for the mean values without four-phonon scattering and with one isotope of each element, but is held at 0.47 W/(m K).", "By the fitted force constants, the lowest optical mode at Γ is 83 cm⁻¹, moving the atoms mostly perpendicular to c, with 87% of its kinetic energy on Bi (51% on Bi2 and 35% on Bi1); and the lowest mode of the waves that double the cell, at q = (0, 1/2, 1), is 55 cm⁻¹, moving the atoms mostly perpendicular to c, with 97% of its kinetic energy on Bi (62% on Bi2 and 35% on Bi1). A mode can be low because its atoms are heavy, so these shares needn't show which atom is held most loosely.", "A separate calculation of its harmonic spectrum, by frozen waves, found no imaginary mode at its own wavevectors."]}, "run_times": {"this_property": ["Drawing of randomly displaced supercells: 2 s on 4 vCPUs (Intel Xeon).", "r²SCAN+U single point, 74 runs (spin-polarised): from 18 s (60 atoms, 12 k-points) to 2.0 min (100 atoms, 6 k-points) on 16 vCPUs, summing to 56 min.", "PBEsol+U single point (20 atoms, 36 k-points, spin-polarised): 27 s on 4 vCPUs (AMD EPYC).", "PBEsol+U single point (20 atoms, 150 k-points, spin-polarised): 37 s on 16 vCPUs (AMD EPYC).", "PBEsol+U relaxation (20 atoms, 36 k-points, spin-polarised, 6 steps): 16 s on 16 vCPUs (AMD EPYC).", "PBEsol+U single point with band energies, 2 runs (20 atoms, 150 k-points, spin-polarised): 27 s (bands at 28 k-points) and 55 s (bands at 152 k-points) on 16 vCPUs (AMD EPYC).", "PBEsol+U DFPT permittivity and Born charges with their ground state (20 atoms, 64 k-points, further k-points of its own for the field's response, spin-polarised): 63 s on 16 vCPUs (AMD EPYC).", "phono3py and FourPhonon, phonon Boltzmann transport with three-phonon scattering and randomly sampled four-phonon processes, after a fit of force constants to given forces (10 atoms, 1,215 three-phonon q-points): 5.0 min on 16 vCPUs (AMD EPYC).", "Together these used 17 vCPU-hours."]}}